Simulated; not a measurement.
{"fragment": "AlH(CH3)2", "formula": "AlC2H7", "covered_by": "CH3*, 7 in the cell, or 7.5 a nm²", "face": "NiAl(110)", "about": "Part of a network of reactions for the thermal atomic layer deposition of NiAl on itself. The slab was cut from the crystal at rev-vdW-DF2's lattice (a = 2.881 Å), and is 6.2 Å thick, with its lowest 50% of atoms held and Al and Ni outermost. In rev-vdW-DF2 it had the lowest surface energy of 8 endings of 5 low-index faces that aren't polar, each in its smallest cell, at chemical potentials midway between those of the film's equilibria with its two neighbouring solids. In rev-vdW-DF2's tests of this slab with Cl, CO and an adatom, a finer k-mesh than the energies' moved an energy of adsorption by up to 0.02 eV (1.2%), a wider cell (where the site was the same) by 0.01 eV (1.1%), and more held layers by 0.04 eV (2.9%), where the percentages are of those energies' mean size.", "method": "Plane-wave PAW DFT in our DFT code. rev-vdW-DF2 made the structures and vibrations, from starts that learned potentials proposed, and r²SCAN+rVV10, optB88-vdW and RPBE are single points on those structures. optB88-vdW is close kin to rev-vdW-DF2, so their agreement shows little. RPBE has no dispersion, so it binds large fragments too weakly, to the slab and to each other. A star marks what is adsorbed. Energies are electronic, with no zero-point energy unless they say so. PET-MAD ran with D3 dispersion. The slab is Al32Ni32, with its lowest 32 atoms held, in a cell of 0.94 nm² by 25 Å, with a dipole correction. Its k-mesh is 2×2 shifted for structures and 3×3 for energies, which are extrapolated from a Gaussian smearing of 0.2 eV. Each energy had a search for lower electronic states. rev-vdW-DF2's also tested for a magnet, and the other methods have spin only where it found one. In a bond or a structure the slab's atoms are marked (s) and the layer's (l), and z is from the slab's highest atom under the layer alone. Atoms count as bonded within 1.22 times the sum of their covalent radii plus 0.1 Å, and hollows of different stacking aren't told apart. Wavenumbers are with the slab held still, so by the reduced mass the stretch of a bond to one of its atoms is too low, by up to about half where that atom is much the lighter. The layer is held still too, so the stretch of a heavy atom's bond to one of its light atoms can be several times too low. The layer's copies are spectators, and whatever the equation names is added to them. Every structure has that same count, which stay whole on the slab but are arranged anew, and its energy is taken against the layer alone, as its own search arranged it, which needn't be the lowest way. What is added can squeeze the spectators into the rest of a small cell, which can cost more than on a wide face at this coverage. Only a metal atom that is added, bare or in a complex, may bond to spectators, and not if one of its ligands is their like. Any other bond to one counts as another species, and so as another step. Whether such a layer would form, or last at a process's temperature, isn't tested here.", "the_layer_alone_in_rev-vdW-DF2": {"copies_by_their_bonds": {"C to 1 Al and 2 Ni": 4, "C to 1 Al": 3}}, "known_errors": ["Against 9 binding energies of H, O and small molecules on Ru, Rh and Ir, derived from measurements, the mean absolute error was 0.33 eV (29% of the mean size) in rev-vdW-DF2, 0.49 (43%) in r²SCAN+rVV10, 0.33 (29%) in optB88-vdW and 0.29 (25%) in RPBE. In rev-vdW-DF2, all of them were too strong. RPBE's error is mostly that of NH₃ and two alkanes, which it binds too weakly or not at all. In rev-vdW-DF2, 7 differences between them of over 0.2 eV (0.61 on average) were 25% off, and 100% had the right sign. So rev-vdW-DF2 missed our pass mark (0.2 eV and 25%, with differences under 50% off and 85% right in sign). Trends between faces are barely tested. No measured case had a halogen, a precursor or a large ligand, or was on Mo or a compound.", "In all 26 whole reactions that were checked against tabulated enthalpies (of metal halides, carbonyls and RuO₄), all four methods put the way from the gaseous precursor to the film too far uphill, by a mean 1.6 to 1.9 eV a molecule (47% to 57% of the mean size). Their spread doesn't show this error, and how it's shared among the steps is unknown.", "That check is of clean faces. Among spectators only two values were checked, water's binding among O on Ru and CO's barrier to burning among O on Rh (with 0.44 of a layer, against the measured 0.5), and the mean absolute error was 0.18 eV (20% of the mean size) in rev-vdW-DF2, 0.33 (37%) in r²SCAN+rVV10, 0.18 (21%) in optB88-vdW and 0.27 (30%) in RPBE. These are too few for a pass.", "A lower arrangement may exist. A fragment that is no step's reactant has seldom had such a start.", "Of 161 random states and tops on covered faces, a search twice as long from another seed found one lower by over 0.1 eV for 29 (18%), by 1.12 eV at most, and only a higher one for 25. It found one for 1 of the 2 that had none.", "In 14 random cases with no spin in the narrower cells, VASP's r²SCAN+rVV10 gave the saddles' heights over their two ends within 0.008 eV of this program's on average (1.0% of their mean size), and 0.04 eV at worst."], "search": "The learned potential PET-MAD relaxed 56 starts, and then 48 changes to the lowest. The starts brought the free molecule down onto the layer or into a hole in it, or took its poses from the clean face, so a lower form may lie behind a barrier. Some were set aside, as it bonded to a spectator (10 starts). Another learned potential relaxed the lowest again. DFT relaxed 6 of the proposed structures.", "reaction": "AlH(CH3)2(g) → AlH(CH3)2*", "its_energy_eV": {"covered": {"rev-vdW-DF2": -1.06, "r²SCAN+rVV10": -1.41, "optB88-vdW": -1.0, "RPBE": 0.32, "range": "1.73 eV, 183% of their mean size (0.41 eV without RPBE)", "signs": "differ, but only by RPBE's"}, "clean": {"rev-vdW-DF2": -1.78, "r²SCAN+rVV10": -2.09, "optB88-vdW": -1.72, "RPBE": -1.06}}, "rise_from_the_clean_face_eV": {"rev-vdW-DF2": 0.73, "r²SCAN+rVV10": 0.68, "optB88-vdW": 0.73, "RPBE": 1.38, "range": "0.70 eV, 80% of their mean size (0.05 eV without RPBE)", "signs": "agree"}, "entrance": "PET-MAD pressed the molecule through the layer onto the slab and lifted it off in several ways, and DFT relaxed only the highest point of the lowest one or two, with the height of its centre held and springs that keep its bonds from stretching far, which can raise it. A point whose layer then moved by over 0.8 Å is passed over, so the easiest way in may be lower. It lay 4.8 Å from the slab, and at -0.36 eV against the free molecule in rev-vdW-DF2. So no clear barrier over the gas was seen, but the potential may hide one further in.", "in_rev-vdW-DF2": {"bonded": "Al to 2 Al and 2 Ni; H to 1 Ni", "bonded_on_the_clean_face": "Al to 2 Al and 2 Ni; H to 1 Ni", "bonds_to_the_slab_Å": {"Al1–Ni(s)": [2.56, 2.7], "Al1–Al(s)": [2.87, 3.12], "H10–Ni(s)": [1.54]}, "own_bonds_Å": {"Al1–C2": 2.02, "Al1–C6": 2.0, "Al1–H10": 1.85}, "bader_charge_e": 0.11, "bader_charges_e": {"Al1": 1.98, "C2": -0.67, "C6": -0.67}, "work_function_eV": {"the_layer_alone": 4.27, "with_it": 4.5}, "wavenumbers_cm-1": "110 120 148 158 197 216 232 301 318 513 532 561 608 625 651 740 911 1154 1197 1393 1399 1416 1425 1695 2918 2939 2976 3005 3039 3115", "to_the_nearest_spectators_Å": ["H7–H(l) 1.95", "Al1–H(l) 2.74", "Al1–H(l) 2.81"], "structure_Å": "Al1 0.00 0.00 1.93; C2 0.94 -0.81 3.52; H3 1.78 -1.52 3.51; H4 0.13 -1.28 4.11; H5 1.27 0.07 4.10; C6 -1.34 0.94 3.08; H7 -2.15 1.57 2.72; H8 -1.78 0.16 3.71; H9 -0.71 1.57 3.74; H10 1.13 1.29 1.23; Al(s) -1.54 0.97 -0.29; Al(s) 1.74 -1.34 -0.29; Ni(s) 0.90 0.96 -0.26; Ni(s) -0.67 -1.26 -0.36; H(l) -2.79 3.03 1.59; H(l) 2.21 -1.62 1.77; H(l) 0.07 -2.76 2.40"}, "doubts": ["Some of these results are doubtful; see the notes after them."], "notes_on_the_results": {"doubts": ["In rev-vdW-DF2 1 of 6 starts of AlH(CH3)2* didn't stay as they were. The lowest of those became Al(CH3)2* + H*, 0.36 eV above the given state, which may be short-lived."]}, "run_times": ["a search for a fragment's layers with the learned potential PET-MAD (128 atoms): 3,520 s on 16 vCPUs (AMD EPYC).", "anneals by molecular dynamics, and relaxations with a learned potential, and not DFT (92 atoms): 120 s on one shared H100.", "relaxations with a learned potential, and not DFT, 2 runs (92 to 102 atoms): 2 to 3 s each on one shared H100.", "rev-vdW-DF2 relaxation of a slab in our DFT code, 11 runs (92 to 102 atoms): 35 to 223 s each on 16 vCPUs (AMD EPYC, Intel Xeon).", "rev-vdW-DF2 single point on a slab in our DFT code, with a search for lower electronic states, 9 runs (92 to 102 atoms): 34 to 428 s each on 16 vCPUs (AMD EPYC, Intel Xeon).", "a search for a fragment's poses with the learned potential PET-MAD (74 atoms): 594 s on 16 vCPUs (AMD EPYC).", "a search for a fragment's poses among spectators with the learned potential PET-MAD (102 atoms): 884 s on 16 vCPUs (Intel Xeon).", "r²SCAN+rVV10 single point on a slab in our DFT code, with a search for lower electronic states, 5 runs (92 to 102 atoms): 101 to 382 s each on 16 vCPUs (AMD EPYC, Intel Xeon).", "optB88-vdW single point on a slab in our DFT code, with a search for lower electronic states, 5 runs (92 to 102 atoms): 50 to 138 s each on 16 vCPUs (Intel Xeon).", "RPBE single point on a slab in our DFT code, with a search for lower electronic states, 5 runs (92 to 102 atoms): 32 to 95 s each on 16 vCPUs (AMD EPYC, Intel Xeon).", "rev-vdW-DF2 force constants of an adsorbate by finite differences in our DFT code, 2 runs (102 atoms): 370 to 1,079 s each on 16 vCPUs (AMD EPYC, Intel Xeon).", "rev-vdW-DF2 relaxation with a molecule's height held in our DFT code, with the learned potential PET-MAD choosing the steps (102 atoms): 173 s on 16 vCPUs (Intel Xeon)."]}